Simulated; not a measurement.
{"formula": "Ca8AsP3I4", "space_group": "R-3m", "property": "point defect", "of": {"defect": "O on I's site", "site": ["I", "9d", 0.5, 0, 0.5]}, "method": {"name": "HSE06 supercell at one k-point, with the atoms held where r²SCAN+rVV10 left them after a search in PBEsol, and corrected for its size", "program": "VASP 6.6.1, with our DFT code for the band gap and the permittivities, and pydefect 0.10.1 for the correction", "known_error": "Only two deep acceptors' levels were checked, which were 0.06 and 0.13 eV deeper than measured; it binds localised holes less deeply than our study in r²SCAN, by up to 2 eV in the widest gaps."}, "notes": ["Charges from +1 to −1 were calculated, in a supercell of 64 atoms whose images lie 12.4 Å apart. There, at one mean-value k-point, away from Γ, VASP relaxed eleven defect structures with PBEsol, and then, with r²SCAN+rVV10, the best at each charge that the defect held. A relaxation stops, often at its first step in the second functional, once it is predicted to gain under 4 meV more in the first or 8 meV in the second, and that gain is counted. One that runs out of steps may have up to 50 meV left. The size correction (after Kumagai and Oba) uses a static permittivity of 9.9 to 11.7 by axis. Of two sites it is on the one that is lowest at a charge of −1, by 0.14 eV in PBEsol. Its other charges were started only there, and on another site its levels may differ.", "Only the nearest neighbours are listed, so longer bonds may be left out.", "The remaining notes are on the crystal's structure and ground state.", "The gap in r²SCAN+rVV10 is typically 20 to 30% too narrow, by our tests."], "caution": "Some of these results are doubtful; see the notes after them.", "values": {"host_band_gap_eV": 2.27, "stable_charges": [0, -1], "further_charges_may_be_stable": true, "transition_levels": [{"charges": "0/-1", "above_valence_band_eV": null, "below_conduction_band_eV": null}]}, "structure": {"cell": {"a": 8.6, "c": 22.118}, "sites": [["Ca", "6c", 0, 0, 0.2697], ["Ca", "18h", 0.1648, 0.8352, 0.6026], ["As", "3a", 0, 0, 0], ["P", "9e", 0.5, 0, 0], ["I", "3b", 0, 0, 0.5], ["I", "9d", 0.5, 0, 0.5]], "relaxed_in": "r²SCAN+rVV10", "starting_structure": "a calculated one from the Alexandria database"}, "ground_state": {"method": "r²SCAN+rVV10", "program": "our DFT code", "energy_above_hull_meV_per_atom": 1, "magnetic_order": "none"}, "notes_on_the_results": {"notes": ["VASP then ran HSE06 on two of the defect's structures and on the perfect cell, with the atoms held. Those are the states that were stable in r²SCAN or might become so, and the hybrid hasn't tested any other charge. The valence-band top is the perfect cell's highest level, moved by r²SCAN's step from its k-point to the true top, and the gap of 2.3 eV is HSE06's by our DFT code. These values leave out spin–orbit coupling, which narrows the ground state's gap by 0.06 eV.", "A carrier is widely spread in the hybrid. In so small a cell its exchange with itself and the size correction then make its level too deep, so that isn't settled. In our tests such acceptors came out 0.15 to 0.35 eV deeper than measured.", "As the Fermi level rises through the gap, the defect's charge goes from 0 to −1. (0/−1) isn't settled, and came out 0.39 eV above the valence-band top and 1.88 eV below the conduction-band bottom. No positive state was found to be stable in the gap (but no starting structure put a second hole into the first one's distortion).", "Counting from the valence-band top, the study from r²SCAN+rVV10's energies, in the same gap, has (0/−1) at 0.62 eV. That study's energy at a charge of 0 isn't plain r²SCAN's, whose self-interaction tends to spread a carrier. The trapped hole's energy is taken from its orbital, as calculated in the same structure without that carrier.", "At a charge of −1, it has 3 Ca at 2.19 Å, where I had 6 Ca at 3.37 Å (of which 3 Ca are now 4.45 Å away), and lies 1.3 Å off the site. At a charge of 0, with one unpaired electron and 77% of the atoms' spin on one As and two P, it has 3 Ca at 2.19 to 2.23 Å, where I had 6 Ca at 3.37 Å (of which 3 Ca are now 4.32 to 4.40 Å away), and lies 1.2 Å off the site.", "At a charge of 0 a carrier has a wide orbital, which in so small a cell gains up to 0.07 eV too much by exchange with itself, so it may be bound that much less. With self-interaction taken out, the study in r²SCAN traps a hole 0.62 eV from the valence-band top, at a charge of 0. Methods can differ by half an eV or more on such a carrier, even on one structure."]}, "run_times": {"this_property": ["Our DFT code, r²SCAN single point, 2 runs (16 atoms): 11 s (25 k-points) and 24 s (108 k-points) on 4 vCPUs (Intel Xeon).", "Our DFT code, r²SCAN single point with band energies (16 atoms, 25 k-points, bands at 35 k-points): 10 s on 16 vCPUs (Intel Xeon).", "Our DFT code, r²SCAN single point with band energies, 2 runs (16 atoms): 10 s (25 k-points, bands at 3 k-points) and 22 s (50 k-points, bands at 4 k-points) on 4 vCPUs (Intel Xeon).", "Our DFT code, HSE06 single point (16 atoms, 25 k-points): 54 s on 16 vCPUs (Intel Xeon).", "Our DFT code, r²SCAN DFPT Γ-point phonons, permittivity and Born charges with their ground state (16 atoms, 50 k-points, further k-points of its own for the field's response): 1.8 min on 16 vCPUs (Intel Xeon).", "pydefect, finite-size charge corrections, 14 runs: 2 to 3 s each on 4 vCPUs, summing to 30 s.", "Its runs, timed or not, include those on the perfect crystal, and the semilocal search for the defect's structures."]}}